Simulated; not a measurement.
{"formula": "V2ZnGa", "space_group": "P4/mmm", "property": "orbital make-up of the electronic states", "method": {"name": "r²SCAN, with Löwdin's projections of the states", "program": "our DFT code", "known_error": "In our tests on 61 crystals, our DFT code and VASP agreed within 0.05 eV on a centre and 1 point on a share nine times in ten, but another choice of orbitals often changes a share by 10 to 60% of itself, and typically moves a centre by 0.1 eV, or by 0.3 for an early metal's d and 0.7 for a metal's p."}, "notes": ["Our DFT code projects the states on free atoms' orbitals, made orthogonal by Löwdin's method, and our own script averages over energy, so counts and shares are approximate.", "A shell's centre is the mean energy of the middle 80% of its filled states, over all its element's atoms, and its marks are the means around their 10% and 90% points. Its count includes its share of the bonds, so a formally empty shell has one too.", "In our tests against measurement (in arXiv:1505.05245 and arXiv:2007.11150), r²SCAN put the d states of Zn and Cd 1.6 to 3.2 eV too high.", "Energies are from the Fermi level, and states are counted down to −17 eV. A shell may have gaps between its marks, so its centre is a mean and needn't be a level. Weight in a distant band can pull a mark far out, and the centre too.", "Densities of states are of both spins, and are converged to about 5%, except beside narrow peaks and in dips. Those at the Fermi level are averaged over about 0.1 eV, so beside a steep edge they take in its tail.", "The rest of the states lies in shells that aren't named, such as most elements' outer s, or in no orbital, as between the atoms. Most metals' empty p shells aren't projected on, so their neighbours' counts and shares take in part of that weight.", "The remaining notes are on the crystal's structure and ground state.", "r²SCAN can give a metal moments that are too large, or that the real one lacks, and can choose the wrong order.", "r²SCAN's large moments on V made several metals' volumes over 5% too large in our tests."], "structure": {"cell": {"a": 3.749, "c": 3.993}, "sites": [["V", "2e", 0, 0.5, 0.5], ["Zn", "1a", 0, 0, 0], ["Ga", "1c", 0.5, 0.5, 0]], "relaxed_in": "r²SCAN", "starting_structure": "a calculated one from the Alexandria database"}, "values": {"filled_shells": {"V 3d": {"electrons_per_atom": 4.0, "centre_eV": -1.84, "lower_mark_eV": -4.1, "upper_mark_eV": -0.7}, "Zn 3d": {"electrons_per_atom": 9.9, "centre_eV": -7.72, "lower_mark_eV": -8.0, "upper_mark_eV": -7.4}, "Ga 4s": {"electrons_per_atom": 1.3, "centre_eV": -7.45, "lower_mark_eV": -9.6, "upper_mark_eV": -3.8}, "Ga 4p": {"electrons_per_atom": 2.9, "centre_eV": -3.56, "lower_mark_eV": -7.3, "upper_mark_eV": -1.3}}, "states_at_the_fermi_level_per_eV_per_atom": 0.33, "mean_states_per_eV_per_atom_in_ranges_from_the_fermi_level": {"−1.5 to 0 eV": 0.63, "−0.3 to 0 eV": 0.31, "0 to 0.3 eV": 0.38, "0 to 1.5 eV": 0.76}, "shares_at_the_fermi_level_percent": {"V 3d": 72, "Ga 4p": 16, "Ga 4s": 2, "Zn 3d": 1, "the rest": 9}, "states_at_the_fermi_level_per_eV_per_atom_of_its_element": {"V 3d": 0.48, "Zn 3d": 0.011, "Ga 4s": 0.022, "Ga 4p": 0.21}}, "ground_state": {"method": "r²SCAN", "program": "our DFT code", "energy_above_hull_meV_per_atom": 0, "magnetic_order": "antiferromagnetic"}, "notes_on_the_results": {"notes": ["Within 1.5 eV of the Fermi level the density of states, per eV and atom and averaged over about 0.1 eV, is highest (1.73) at +1.45 eV. Within 1.5 eV of the Fermi level it is lowest (0.26) at −0.40 eV."]}, "run_times": {"this_property": ["Our DFT code, r²SCAN single point with density of states (8 atoms, 500 k-points, 2,916-point k-mesh for the density of states, spin-polarised): 19 s on 16 vCPUs (AMD EPYC)."]}}